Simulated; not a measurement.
{"formula": "YMoN3", "space_group": "P2_1/m", "property": "infrared spectrum", "method": {"name": "r²SCAN, from the harmonic vibrations at Γ and the Born charges", "program": "dft", "known_error": "In our tests of r²SCAN on 200 measured infrared and Raman lines of 41 crystals, half of the frequencies were within 1.6% and nine in ten within 7%, soft ones worst, but no intensity was compared with a measurement."}, "notes": ["By symmetry, the optical modes are 10Ag + 5Bg, seen in Raman spectra alone; and 4Au + 8Bu, seen in infrared spectra alone.", "Only a few kinds of bond are examined in naming a mode's motion, so it may also stretch others.", "The lines are at their harmonic, transverse frequencies. Stability away from Γ wasn't calculated. Intensities are areas, averaged over directions and for a mole of the formula as it's written. A relative one has the largest as 100, and is null where symmetry forbids the line. Brackets give the direction of the field that is absorbed. Only the main shares of the kinetic energy are given.", "The remaining notes are on the crystal's structure and ground state.", "The gap in r²SCAN is typically 20 to 30% too narrow, by our tests."], "values": {"infrared_active_lines": 12, "strongest_line_cm-1": 308, "its_intensity_km_per_mol": 1967, "total_intensity_km_per_mol": 10136, "highest_polar_longitudinal_frequency_cm-1": 998, "lines": [{"frequency_cm-1": 80, "symmetry": "Bg", "relative_intensity": null, "raman_active": true, "kinetic_energy": "Mo 69%, Y 23%"}, {"frequency_cm-1": 84, "symmetry": "Ag", "relative_intensity": null, "raman_active": true, "kinetic_energy": "Y 40%, Mo 35%, N 26%"}, {"frequency_cm-1": 161, "symmetry": "Au (∥ b)", "relative_intensity": 0, "raman_active": false, "kinetic_energy": "Y 51%, Mo 46%"}, {"frequency_cm-1": 166, "symmetry": "Bg", "relative_intensity": null, "raman_active": true, "kinetic_energy": "Y 72%, Mo 27%"}, {"frequency_cm-1": 170, "symmetry": "Bu (⊥ b)", "relative_intensity": 7, "raman_active": false, "kinetic_energy": "Y 48%, N 29%, Mo 22%"}, {"frequency_cm-1": 180, "symmetry": "Ag", "relative_intensity": null, "raman_active": true, "kinetic_energy": "Y 85%"}, {"frequency_cm-1": 204, "symmetry": "Ag", "relative_intensity": null, "raman_active": true, "kinetic_energy": "Y 37%, N 36%, Mo 27%"}, {"frequency_cm-1": 227, "symmetry": "Ag", "relative_intensity": null, "raman_active": true, "kinetic_energy": "Mo 50%, Y 26%, N 24%"}, {"frequency_cm-1": 234, "symmetry": "Bu (⊥ b)", "relative_intensity": 31, "raman_active": false, "kinetic_energy": "Y 52%, N 30%, Mo 18%"}, {"frequency_cm-1": 266, "symmetry": "Bu (⊥ b)", "relative_intensity": 4, "raman_active": false, "kinetic_energy": "N 63%, Mo 19%, Y 18%"}, {"frequency_cm-1": 308, "symmetry": "Au (∥ b)", "relative_intensity": 100, "raman_active": false, "kinetic_energy": "N 90%"}, {"frequency_cm-1": 313, "symmetry": "Ag", "relative_intensity": null, "raman_active": true, "kinetic_energy": "N 56%, Mo 32%"}, {"frequency_cm-1": 378, "symmetry": "Ag", "relative_intensity": null, "raman_active": true, "kinetic_energy": "N 98%"}, {"frequency_cm-1": 381, "symmetry": "Au (∥ b)", "relative_intensity": 12, "raman_active": false, "kinetic_energy": "N 94%"}, {"frequency_cm-1": 382, "symmetry": "Bu (⊥ b)", "relative_intensity": 11, "raman_active": false, "kinetic_energy": "N 97%"}, {"frequency_cm-1": 385, "symmetry": "Bg", "relative_intensity": null, "raman_active": true, "kinetic_energy": "N 93%"}, {"frequency_cm-1": 423, "symmetry": "Bg", "relative_intensity": null, "raman_active": true, "kinetic_energy": "N 100%"}, {"frequency_cm-1": 451, "symmetry": "Ag", "relative_intensity": null, "raman_active": true, "kinetic_energy": "N 80%, Mo 20%"}, {"frequency_cm-1": 503, "symmetry": "Bu (⊥ b)", "relative_intensity": 45, "raman_active": false, "kinetic_energy": "N 77%, Mo 22%"}, {"frequency_cm-1": 554, "symmetry": "Bu (⊥ b)", "relative_intensity": 76, "raman_active": false, "kinetic_energy": "N 82%, Mo 17%"}, {"frequency_cm-1": 559, "symmetry": "Au (∥ b)", "relative_intensity": 75, "raman_active": false, "kinetic_energy": "N 95%", "motion": "stretches Mo–N"}, {"frequency_cm-1": 601, "symmetry": "Ag", "relative_intensity": null, "raman_active": true, "kinetic_energy": "N 99%"}, {"frequency_cm-1": 725, "symmetry": "Bg", "relative_intensity": null, "raman_active": true, "kinetic_energy": "N 98%", "motion": "stretches Mo–N"}, {"frequency_cm-1": 766, "symmetry": "Ag", "relative_intensity": null, "raman_active": true, "kinetic_energy": "N 86%", "motion": "stretches Mo–N"}, {"frequency_cm-1": 769, "symmetry": "Bu (⊥ b)", "relative_intensity": 80, "raman_active": false, "kinetic_energy": "N 91%", "motion": "stretches Mo–N"}, {"frequency_cm-1": 903, "symmetry": "Bu (⊥ b)", "relative_intensity": 74, "raman_active": false, "kinetic_energy": "N 93%", "motion": "stretches Mo–N"}, {"frequency_cm-1": 953, "symmetry": "Ag", "relative_intensity": null, "raman_active": true, "kinetic_energy": "N 93%", "motion": "stretches Mo–N"}]}, "structure": {"cell": {"a": 5.565, "b": 3.661, "c": 8.011, "beta": 109.86}, "sites": [["Y", "2e", 0.2186, 0.25, 0.1839], ["Mo", "2e", 0.1603, 0.25, 0.6749], ["N", "2e", 0.0766, 0.25, 0.8789], ["N", "2e", 0.497, 0.25, 0.7317], ["N", "2e", 0.9938, 0.25, 0.3905]], "relaxed_in": "r²SCAN", "starting_structure": "a calculated one from the Alexandria database"}, "ground_state": {"method": "r²SCAN", "program": "dft", "energy_above_hull_meV_per_atom": 17, "magnetic_order": "none"}, "notes_on_the_results": {"notes": ["The Born charges, as means over directions and each element's atoms, are 4.26 for Y, 5.32 for Mo and −3.19 for N. A line's dipole needn't follow from the mean Born charges, since their principal values run from 3.81 to 6.58 for Mo and from −5.94 to −0.81 for N.", "The remaining notes are on the crystal's structure and ground state.", "The crystal lies 17 meV per atom above another structure of this formula, one from the Materials Project in space group C2/c."]}, "run_times": {"this_property": ["r²SCAN DFPT Γ-point phonons, permittivity and Born charges with their ground state (10 atoms, 96 k-points, further k-points of its own for the field's response): 28 s on 16 vCPUs (AMD EPYC)."]}}